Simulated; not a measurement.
{"formula": "MnSc2S4", "space_group": "Fd-3m", "property": "band gap", "method": {"name": "HSE06, without phonons or spin–orbit coupling", "program": "dft", "known_error": "In our tests on eight chalcogenides of divalent manganese, HSE06 missed the measured gap by 0.3 eV on average, and was about 1 eV too narrow in the one oxide."}, "notes": ["Whether the gap is direct is judged in the zone of the magnetic cell, which is twice as large as the crystal's primitive cell and folds its bands.", "The remaining notes are on the crystal's structure and ground state.", "r²SCAN can choose the wrong magnetic order, or give one to a crystal that really has none."], "values": {"band_gap_eV": 2.36, "gap_type": "direct", "least_direct_gap_eV": 2.36}, "structure": {"origin_choice": 2, "cell": {"a": 10.605}, "sites": [["Mn", "8a", 0.125, 0.125, 0.125], ["Sc", "16d", 0.5, 0.5, 0.5], ["S", "32e", 0.2566, 0.2566, 0.2566]], "relaxed_in": "r²SCAN", "starting_structure": "a measured one from the Crystallography Open Database"}, "ground_state": {"method": "r²SCAN", "program": "dft", "energy_above_hull_meV_per_atom": 0, "band_gap_eV": 1.59, "magnetic_order": "antiferromagnetic"}, "run_times": {"this_property": ["HSE06 single point (28 atoms, 18 k-points, spin-polarised): 1.8 min on 32 vCPUs (AMD EPYC)."]}}